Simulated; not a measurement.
{"series": "Ions by the loss of Et from MMe3Et, in the gas", "what_changes": "the central atom, M", "about": "These values are gathered from the members' own records, and the series may have further members that aren't given here. A pair of members is compared in the methods that have both. The methods disagree on it if two put it in opposite orders, each by more than any stated margin, and it's otherwise too close to tell if one is within that margin. Signs are counted likewise. A percentage is null where the mean size is within the margin. Agreement between methods doesn't show that they're right.", "quantities": [{"quantity": "the threshold at 0 K of dissociative attachment, with the electron on what is lost, in eV", "methods_and_checks": ["A threshold is the least energy that an electron has to bring for the parts at rest, with no barrier or resonance calculated, and a negative one means that the step gives out energy. Single points in PySCF, in a triple-zeta basis with diffuse functions (quadruple zeta for CCSD(T)), on ωB97X-D3(BJ) structures, with a shared spin–orbit shift and, unless the value is vertical, zero-point energy. A member may never have been made. Each ion has the lowest form that any start reached. Other isomers weren't searched for, and may lie lower. Thresholds of attachment aren't checked against measurements."], "members": [{"member": "e⁻ + SiMe3Et → SiMe3 + C2H5⁻", "ωB97M-V": 4.08, "PBE0-D3(BJ)": 3.96, "r²SCAN-D4": 3.84, "B2GP-PLYP-D3(BJ)": 4.02, "CCSD(T)": 4.0}, {"member": "e⁻ + GeMe3Et → GeMe3 + C2H5⁻", "ωB97M-V": 3.51, "PBE0-D3(BJ)": 3.54, "r²SCAN-D4": 3.41, "B2GP-PLYP-D3(BJ)": 3.59, "CCSD(T)": 3.57}, {"member": "e⁻ + SnMe3Et → SnMe3 + C2H5⁻", "ωB97M-V": 3.04, "PBE0-D3(BJ)": 3.06, "r²SCAN-D4": 2.92, "B2GP-PLYP-D3(BJ)": 3.1, "CCSD(T)": 3.08}], "agreement": {"margin": 0.05, "all methods": {"on_each_member's_sign": {"agree": 3, "disagree": 0}, "on_each_pair's_order": {"agree": 3, "disagree": 0}}, "PBE0-D3(BJ) against ωB97M-V": {"on_each_member's_sign": {"agree": 3, "disagree": 0}, "on_each_pair's_order": {"agree": 3, "disagree": 0}, "mean_difference": -0.0233, "mean_absolute_difference_as_percent_of_the_mean_size": 1.6, "mean_absolute_difference_in_changes_between_members_as_percent_of_their_mean_size": 14.4}, "r²SCAN-D4 against ωB97M-V": {"on_each_member's_sign": {"agree": 3, "disagree": 0}, "on_each_pair's_order": {"agree": 3, "disagree": 0}, "mean_difference": -0.153, "mean_absolute_difference_as_percent_of_the_mean_size": 4.3, "mean_absolute_difference_in_changes_between_members_as_percent_of_their_mean_size": 13.5}, "B2GP-PLYP-D3(BJ) against ωB97M-V": {"on_each_member's_sign": {"agree": 3, "disagree": 0}, "on_each_pair's_order": {"agree": 3, "disagree": 0}, "mean_difference": 0.0267, "mean_absolute_difference_as_percent_of_the_mean_size": 1.9, "mean_absolute_difference_in_changes_between_members_as_percent_of_their_mean_size": 13.5}, "CCSD(T) against ωB97M-V": {"on_each_member's_sign": {"agree": 3, "disagree": 0}, "on_each_pair's_order": {"agree": 3, "disagree": 0}, "mean_difference": 0.00667, "mean_absolute_difference_as_percent_of_the_mean_size": 1.7, "mean_absolute_difference_in_changes_between_members_as_percent_of_their_mean_size": 13.5}}}, {"quantity": "the threshold at 0 K of dissociative ionisation, in eV", "methods_and_checks": ["A threshold is the least energy that an electron has to bring for the parts at rest, with no barrier or resonance calculated, and a negative one means that the step gives out energy. Single points in PySCF, in a triple-zeta basis with diffuse functions (quadruple zeta for CCSD(T)), on ωB97X-D3(BJ) structures, with a shared spin–orbit shift and, unless the value is vertical, zero-point energy. A member may never have been made. Each ion has the lowest form that any start reached. Other isomers weren't searched for, and may lie lower. The check that follows covers only the members that are marked as within it. On 16 measured thresholds of dissociative ionisation (of halomethanes, three hydrides and three carbonyls), ωB97M-V is off by a mean of 0.25 eV (2.1%), which passes the limit of 3% that was set beforehand, as do its trends."], "members": [{"member": "e⁻ + SiMe3Et → SiMe3⁺ + C2H5 + 2 e⁻", "ωB97M-V": 9.88, "PBE0-D3(BJ)": 9.81, "r²SCAN-D4": 9.7, "B2GP-PLYP-D3(BJ)": 9.84, "CCSD(T)": 10.03}, {"member": "e⁻ + GeMe3Et → GeMe3⁺ + C2H5 + 2 e⁻", "ωB97M-V": 9.5, "PBE0-D3(BJ)": 9.42, "r²SCAN-D4": 9.34, "B2GP-PLYP-D3(BJ)": 9.51, "CCSD(T)": 9.67}, {"member": "e⁻ + SnMe3Et → SnMe3⁺ + C2H5 + 2 e⁻", "ωB97M-V": 9.1, "PBE0-D3(BJ)": 8.97, "r²SCAN-D4": 8.88, "B2GP-PLYP-D3(BJ)": 9.05, "CCSD(T)": 9.21}], "agreement": {"margin": 0.05, "all methods": {"on_each_member's_sign": {"agree": 3, "disagree": 0}, "on_each_pair's_order": {"agree": 3, "disagree": 0}}, "PBE0-D3(BJ) against ωB97M-V": {"on_each_member's_sign": {"agree": 3, "disagree": 0}, "on_each_pair's_order": {"agree": 3, "disagree": 0}, "mean_difference": -0.0933, "mean_absolute_difference_as_percent_of_the_mean_size": 1.0, "mean_absolute_difference_in_changes_between_members_as_percent_of_their_mean_size": 7.7}, "r²SCAN-D4 against ωB97M-V": {"on_each_member's_sign": {"agree": 3, "disagree": 0}, "on_each_pair's_order": {"agree": 3, "disagree": 0}, "mean_difference": -0.187, "mean_absolute_difference_as_percent_of_the_mean_size": 2.0, "mean_absolute_difference_in_changes_between_members_as_percent_of_their_mean_size": 7.7}, "B2GP-PLYP-D3(BJ) against ωB97M-V": {"on_each_member's_sign": {"agree": 3, "disagree": 0}, "on_each_pair's_order": {"agree": 3, "disagree": 0}, "mean_difference": -0.0267, "mean_absolute_difference_as_percent_of_the_mean_size": 0.4, "mean_absolute_difference_in_changes_between_members_as_percent_of_their_mean_size": 7.7}, "CCSD(T) against ωB97M-V": {"on_each_member's_sign": {"agree": 3, "disagree": 0}, "on_each_pair's_order": {"agree": 3, "disagree": 0}, "mean_difference": 0.143, "mean_absolute_difference_as_percent_of_the_mean_size": 1.5, "mean_absolute_difference_in_changes_between_members_as_percent_of_their_mean_size": 7.7}}}, {"quantity": "the threshold at 0 K of dissociative attachment, with the electron on what remains, in eV", "methods_and_checks": ["A threshold is the least energy that an electron has to bring for the parts at rest, with no barrier or resonance calculated, and a negative one means that the step gives out energy. Single points in PySCF, in a triple-zeta basis with diffuse functions (quadruple zeta for CCSD(T)), on ωB97X-D3(BJ) structures, with a shared spin–orbit shift and, unless the value is vertical, zero-point energy. A member may never have been made. Each ion has the lowest form that any start reached. Other isomers weren't searched for, and may lie lower. Thresholds of attachment aren't checked against measurements."], "members": [{"member": "e⁻ + SiMe3Et → SiMe3⁻ + C2H5", "ωB97M-V": 2.91, "PBE0-D3(BJ)": 2.86, "r²SCAN-D4": 2.72, "B2GP-PLYP-D3(BJ)": 2.91, "CCSD(T)": 2.86}, {"member": "e⁻ + GeMe3Et → GeMe3⁻ + C2H5", "ωB97M-V": 2.05, "PBE0-D3(BJ)": 2.05, "r²SCAN-D4": 1.84, "B2GP-PLYP-D3(BJ)": 2.09, "CCSD(T)": 2.09}, {"member": "e⁻ + SnMe3Et → SnMe3⁻ + C2H5", "ωB97M-V": 1.23, "PBE0-D3(BJ)": 1.2, "r²SCAN-D4": 0.96, "B2GP-PLYP-D3(BJ)": 1.2, "CCSD(T)": 1.22}], "agreement": {"margin": 0.05, "all methods": {"on_each_member's_sign": {"agree": 3, "disagree": 0}, "on_each_pair's_order": {"agree": 3, "disagree": 0}}, "PBE0-D3(BJ) against ωB97M-V": {"on_each_member's_sign": {"agree": 3, "disagree": 0}, "on_each_pair's_order": {"agree": 3, "disagree": 0}, "mean_difference": -0.0267, "mean_absolute_difference_as_percent_of_the_mean_size": 1.3, "mean_absolute_difference_in_changes_between_members_as_percent_of_their_mean_size": 3.0}, "r²SCAN-D4 against ωB97M-V": {"on_each_member's_sign": {"agree": 3, "disagree": 0}, "on_each_pair's_order": {"agree": 3, "disagree": 0}, "mean_difference": -0.223, "mean_absolute_difference_as_percent_of_the_mean_size": 10.8, "mean_absolute_difference_in_changes_between_members_as_percent_of_their_mean_size": 4.8}, "B2GP-PLYP-D3(BJ) against ωB97M-V": {"on_each_member's_sign": {"agree": 3, "disagree": 0}, "on_each_pair's_order": {"agree": 3, "disagree": 0}, "mean_difference": 0.00333, "mean_absolute_difference_as_percent_of_the_mean_size": 1.1, "mean_absolute_difference_in_changes_between_members_as_percent_of_their_mean_size": 4.2}, "CCSD(T) against ωB97M-V": {"on_each_member's_sign": {"agree": 3, "disagree": 0}, "on_each_pair's_order": {"agree": 3, "disagree": 0}, "mean_difference": -0.00667, "mean_absolute_difference_as_percent_of_the_mean_size": 1.6, "mean_absolute_difference_in_changes_between_members_as_percent_of_their_mean_size": 5.4}}}]}